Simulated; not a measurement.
{"formula": "C6H4CuN5", "space_group": "P-1", "property": "refractive index and optical absorption", "method": {"name": "r²SCAN+rVV10 by independent particles, moved to HSE06's gap, without excitons, local fields, phonons or spin–orbit coupling", "program": "dft", "known_error": "In our tests on 54 crystals with direct gaps over 1.2 eV, it missed the refractive index measured below the gap by 3% on average, while Abbe numbers were about a quarter too high, and absorption near the edge was often only half the measured."}, "notes": ["Local fields would lower the index and the absorption most for light polarised perpendicular to its layers. In our tests on four layered semiconductors, that index less the one within the layers was 0.2 to 0.6 too high, so a large birefringence may be half the real one, and a small one many times too small or of the wrong sign.", "The onsets share the error of HSE06's gap. In our tests on 80 compounds of Cu or Ag, HSE06 missed the measured gap by 0.35 eV on average, and was usually too narrow.", "Coordinates of k are in the reciprocal axes of the conventional cell.", "The remaining notes are on the crystal's structure and ground state.", "The gap in r²SCAN+rVV10 is typically 20 to 30% too narrow, by our tests."], "structure": {"cell": {"a": 5.751, "b": 7.613, "c": 7.973, "alpha": 69.9, "beta": 76.37, "gamma": 84.86}, "sites": [["Cu", "2i", 0.2261, 0.3663, 0.1181], ["C", "2i", 0.0476, 0.0711, 0.6925], ["C", "2i", 0.1393, 0.6389, 0.5525], ["C", "2i", 0.1613, 0.9103, 0.806], ["C", "2i", 0.1756, 0.1623, 0.515], ["C", "2i", 0.1838, 0.8676, 0.2534], ["C", "2i", 0.2767, 0.7186, 0.3782], ["N", "2i", 0.0575, 0.7464, 0.9158], ["N", "2i", 0.0844, 0.302, 0.3933], ["N", "2i", 0.2382, 0.6358, 0.9742], ["N", "2i", 0.3962, 0.9031, 0.796], ["N", "2i", 0.4408, 0.7314, 0.9016], ["H", "2i", 0.2063, 0.5242, 0.6554], ["H", "2i", 0.2895, 0.9358, 0.1178], ["H", "2i", 0.3541, 0.1151, 0.4669], ["H", "2i", 0.4556, 0.6665, 0.3396]], "relaxed_in": "r²SCAN+rVV10", "starting_structure": "a measured one from the Crystallography Open Database"}, "values": {"refractive_index_at_long_wavelengths": 1.97, "electronic_permittivity": 3.86, "refractive_index_at_589_nm": 2.07, "refractive_index_at_589_nm_by_polarisation": {"at 35° from c": 1.71, "at 31° from a": 2.16, "at 54° from b": 2.29}, "birefringence_at_long_wavelengths": 0.501, "birefringence_at_589_nm": 0.579, "abbe_number": 10, "onset_of_direct_absorption_at_1_per_μm_eV": 3.08, "onset_above_band_gap_eV": 0.02, "onset_of_direct_absorption_at_10_per_μm_eV": 3.22, "direct_absorption_at_589_nm_per_μm": 0, "efficiency_of_an_ideal_solar_cell_0.5_μm_thick_by_direct_absorption_percent": 3.6}, "ground_state": {"method": "r²SCAN+rVV10", "program": "dft", "energy_above_hull_meV_per_atom": 272, "magnetic_order": "none"}, "notes_on_the_results": {"notes": ["Every transition is moved up by 1.15 eV, which makes the least direct gap 3.07 eV, as in HSE06. That is also its band gap, to within 0.02 eV.", "The transition across r²SCAN+rVV10's least direct gap, at a point near k = (0.53, 0.46, 0.39), is weak: its Kane energy 2|p|²/m is 0.01 eV, as a mean over polarisations. The first transition at that point whose mean Kane energy is 1 eV or more lies 2.24 eV higher.", "The polarisations' onsets lie close together: their spread, from where one reaches 1 per μm to where all do, is 0.08 eV.", "Up to 10 eV, the mean ε₂, smoothed, has 7 peaks, of which the lowest in energy and the most prominent are 2.3 at 3.4 eV, 3.2 at 4.2 eV, 3.0 at 5.4 eV and 5.9 at 6.0 eV.", "Sunlight (AM1.5G) offers 1.6 mA/cm² above the band gap of 3.05 eV, of which a film 500 nm thick on a mirror, with no reflection at its front, absorbs 1.4. With only the radiative loss of a perfect absorber with that gap, a film's efficiency would be 3.6%.", "The remaining notes are on the crystal's structure and ground state.", "Its volume ends 6% smaller than in the measured structure from which it began. The calculation leaves out thermal and zero-point expansion."]}, "run_times": {"this_property": ["HSE06 single point with band energies (32 atoms, 36 k-points, bands at 8 k-points): 48 s on 16 vCPUs (AMD EPYC).", "r²SCAN+rVV10 single point with independent-particle optics, 2 runs (32 atoms, 60 k-points): 21 s (1 k-point for the optics, 42 empty bands) and 3.3 min (78 empty bands) on 16 vCPUs (AMD EPYC).", "Together these used 71 vCPU-minutes."]}}